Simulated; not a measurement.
{"formula": "Gd3Si6N11", "space_group": "P4bm", "property": "relaxed structure and formation energy", "method": {"name": "r²SCAN", "program": "dft", "known_error": "On compounds other than oxides and halides in our tests, it missed measured formation enthalpies by 0.06 eV per atom and volumes by 1.6% on average. Its competing phases and elements may have used any of our builds. Put on one zero, their energies agreed within 0.13 meV per atom in nine of ten, but about one magnetic run in fifty ended in another state."}, "notes": ["A learned potential took the relaxation's first steps, and DFT finished it. No distortion of lower symmetry was looked for, except any that an order of spins or orbitals brings, so the crystal may be unstable against one.", "The hull is built from a list of measured and predicted phases of these elements, in the same method. Most of those were relaxed by a learned potential and then loosely by DFT, which in a few left the potential's cell as it was.", "A label such as Gd1 counts that element's sites, in the structure's order.", "The formation energy is relative to ferromagnetic hcp Gd, diamond Si and N₂ molecules.", "Our list of phases has no other structure of this formula, so none was compared.", "The gap in r²SCAN is typically 20 to 30% too narrow, by our tests.", "r²SCAN can choose the wrong magnetic order, or give one to a crystal that really has none."], "caution": "Some of these results are doubtful; see the notes after them.", "structure": {"cell": {"a": 9.958, "c": 4.852}, "sites": [["Gd", "2a", 0, 0, 0], ["Gd", "4c", 0.1822, 0.6822, 0.0134], ["Si", "4c", 0.3815, 0.8815, 0.0644], ["Si", "8d", 0.0794, 0.2087, 0.5527], ["N", "2b", 0.5, 0, 0.0953], ["N", "4c", 0.3476, 0.8476, 0.7165], ["N", "8d", 0.078, 0.2256, 0.1987], ["N", "8d", 0.0796, 0.8194, 0.6714]], "relaxed_in": "r²SCAN", "before_relaxation": {"source": "a guess, made by putting other elements into another crystal's structure, and relaxing or resizing it with learned potentials", "space_group": "P4bm", "cell": {"a": 9.967, "c": 4.85}, "sites": [["Gd", "2a", 0, 0, 0], ["Gd", "4c", 0.1816, 0.6816, 0.0128], ["Si", "4c", 0.3813, 0.8813, 0.0618], ["Si", "8d", 0.0799, 0.2083, 0.5513], ["N", "2b", 0.5, 0, 0.0884], ["N", "4c", 0.3471, 0.8471, 0.7145], ["N", "8d", 0.0773, 0.226, 0.1974], ["N", "8d", 0.0791, 0.8193, 0.6703]]}}, "values": {"formation_energy_eV_per_atom": -1.51, "energy_above_hull_meV_per_atom": 0, "cohesive_energy_eV_per_atom": 6.15, "band_gap_eV": 2.89, "gap_is_direct": false, "least_direct_gap_eV": 2.94, "density_g_per_cm3": 5.48, "volume_Å3_per_atom": 12.03, "magnetic_order": "ferrimagnetic", "kind_of_order_is_decided_in_this_method": false, "net_moment_μB_per_formula_unit": 7.0, "dimensions_of_bonding": 3, "is_polar": true, "nearest_neighbours_Å": {"Si–N": 1.68, "Gd–N": 2.38}, "neighbours": {"Gd1": "8 N (4 at 2.53 and 4 at 2.57 Å), 4 Si at 3.11 Å and 4 Gd at 3.65 Å [4 more Si at 3.48 Å]", "Gd2": "8 N at 2.38 to 2.89 Å, 5 Si (1 at 2.82, 2 at 3.07 and 2 at 3.27 Å) and 2 Gd at 3.65 Å [4 more Si at 3.54 to 3.60 Å]", "Si1": "4 N (1 at 1.68, 2 at 1.73 and 1 at 1.75 Å), 3 Gd (1 at 2.82 and 2 at 3.07 Å) and 4 Si (2 at 2.95 and 2 at 3.05 Å) [SiN₄ tetrahedron, angles 104 to 116°]", "Si2": "4 N (1 at 1.71, 2 at 1.73 and 1 at 1.75 Å), 3 Si (1 at 2.95, 1 at 2.98 and 1 at 3.05 Å) and 1 Gd at 3.11 Å [SiN₄ tetrahedron, angles 101 to 114°]", "N1": "2 Si at 1.68 Å (170° apart) and 2 Gd at 2.60 Å", "N2": "3 Si at 1.75 Å and 1 Gd at 2.74 Å", "N3": "2 Si at 1.73 Å (117° apart) and 3 Gd (1 at 2.57, 1 at 2.59 and 1 at 2.89 Å)", "N4": "2 Si at 1.71 and 1.73 Å (132° apart) and 2 Gd at 2.38 and 2.53 Å"}, "lowest_mixture_of_other_formulas": [{"formula": "GdSi3N5", "space_group": "P2_12_12_1", "share_of_atoms": 0.9, "formation_energy_eV_per_atom": -1.427, "structure_is_by_analogy": true}, {"formula": "GdN", "space_group": "Fm-3m", "share_of_atoms": 0.1, "formation_energy_eV_per_atom": -1.779, "structure_is_from": "the Materials Project"}], "energy_above_that_mixture_meV_per_atom": -48}, "notes_on_the_results": {"notes": ["Through its 8 N, Gd1 shares faces with 4 Gd, edges with 4 Si, and corners with 8 Si. Through its 8 N, Gd2 shares faces with 2 Gd and 1 Si, edges with 4 Si, and corners with 5 Gd and 6 Si. Through its 4 N, Si1 shares a face with 1 Gd, edges with 2 Gd, and corners with 2 Gd and 5 Si (Si–N–Si 117 to 170°). Through its 4 N, Si2 shares edges with 2 Gd, and corners with 4 Gd and 5 Si (Si–N–Si 117 to 132°).", "The relaxed crystal is itself among the listed phases, one built by analogy with a form of Sm₃Si₆N₁₁.", "The magnetic order is undecided, since the lowest states are too close to rank with confidence.", "The gap depends on the order: in r²SCAN and on the same k-points, another state, with opposed spins and no net moment, has a gap that is 0.09 eV wider.", "The band gap is indirect, from Z to Γ. Both edges of the gap belong to the minority spin. The least direct gap within one spin lies at Z."]}, "run_times": {"relaxation_and_ground_state": ["The learned potential PET-OMat, first guess at the structure, which DFT may not use (40 atoms): 14 s on 4 vCPUs (Intel Xeon).", "r²SCAN single point, 3 runs (40 atoms, 24 k-points, spin-polarised): from 45 s to 73 s (both of those: light settings) on 4 vCPUs (Intel Xeon), summing to 2.8 min.", "r²SCAN single point, 20 runs (spin-polarised): from 9 s (40 atoms, 24 k-points, light settings) to 97 s (80 atoms, 54 k-points) on 16 vCPUs, summing to 11 min.", "r²SCAN relaxation (40 atoms, 24 k-points, spin-polarised, 6 steps): 43 s on 16 vCPUs (Intel Xeon).", "r²SCAN single point with band energies, 2 runs (40 atoms, 108 k-points, spin-polarised): 65 s (bands at 6 k-points) and 1.7 min (bands at 39 k-points) on 16 vCPUs (Intel Xeon).", "Together these used 4.2 vCPU-hours."]}}